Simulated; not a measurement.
{"formula": "ZnGa2Se4", "space_group": "I-4", "property": "dielectric response", "method": {"name": "r²SCAN perturbation theory, at 0 K", "program": "dft", "known_error": "In our tests against measurements, in r²SCAN, electronic permittivities of main-group and closed-shell compounds were typically 4% too high (65 crystals), and static ones under 20 were 4% off (85, mostly measured at room temperature)."}, "notes": ["The indices and the reflectance, at normal incidence, hold well below the gap and above the vibrations, and the polarisability is by Clausius and Mossotti's relation. A single permittivity is a mean over directions, and the single index and the reflectance follow from the mean electronic permittivity. The principal indices are listed lowest first, and the birefringence is their spread.", "Tensors have x along a and y in the plane of a and b, and a Born tensor is that of the atom at its site's listed position, with a row for each direction of the field. An element's sites are numbered in the structure's order.", "The listed frequencies are harmonic, at Γ and transverse, with each degenerate set given once. Stability away from Γ wasn't calculated.", "The static permittivity is for a cell that keeps its shape, so it leaves out any part from a piezoelectric strain.", "The remaining notes are on the crystal's structure and ground state.", "The gap in r²SCAN is typically 20 to 30% too narrow, by our tests."], "caution": "Some of these results are doubtful; see the notes after them.", "values": {"static_permittivity": 9.78, "electronic_permittivity": 6.73, "ionic_permittivity": 3.05, "refractive_index": 2.6, "principal_refractive_indices": [2.585, 2.585, 2.615], "birefringence": 0.031, "reflectance_below_the_gap": 0.197, "electronic_polarisability_Å3_per_formula_unit": 26.6, "static_permittivity_tensor": [[9.6, 0, 0], [0, 9.6, 0], [0, 0, 10.1]], "electronic_permittivity_tensor": [[6.68, 0, 0], [0, 6.68, 0], [0, 0, 6.84]], "born_charges_e": [{"site": "Zn", "mean": 2.08, "tensor": [[2.21, -0.35, 0], [0.35, 2.21, 0], [0, 0, 1.82]]}, {"site": "Ga1", "mean": 2.64, "tensor": [[2.68, 0.6, 0], [-0.6, 2.68, 0], [0, 0, 2.56]]}, {"site": "Ga2", "mean": 2.63, "tensor": [[2.4, -0.21, 0], [0.21, 2.4, 0], [0, 0, 3.1]]}, {"site": "Se", "mean": -1.84, "tensor": [[-1.94, -0.42, -0.5], [-0.4, -1.7, 0.36], [-0.44, 0.35, -1.87]]}], "infrared_active_frequencies_cm-1": [82, 92, 106, 127, 193, 217, 227, 234, 248, 254], "permittivity_that_each_adds": [0.22, 0.01, 0.01, 0.31, 0.58, 0.29, 0.34, 0.78, 0.36, 0.15], "other_optical_frequencies_cm-1": [142, 186, 205], "highest_polar_longitudinal_frequency_cm-1": 273}, "structure": {"cell": {"a": 5.569, "c": 10.929}, "sites": [["Zn", "2a", 0, 0, 0], ["Ga", "2b", 0, 0, 0.5], ["Ga", "2c", 0, 0.5, 0.25], ["Se", "8g", 0.2362, 0.257, 0.6322]], "relaxed_in": "r²SCAN", "starting_structure": "a calculated one from the Materials Project"}, "measured": ["The measured highest Raman-active phonon that isn't an LO mode is 259 cm⁻¹, at room temperature, by Raman scattering, on a single crystal (Vilaplana et al., Journal of Applied Physics, 2013).", "A measured frequency includes anharmonicity, which a harmonic one leaves out, and a mode that the measurement doesn't see can lie higher."], "ground_state": {"method": "r²SCAN", "program": "dft", "energy_above_hull_meV_per_atom": 0, "magnetic_order": "none"}, "notes_on_the_results": {"notes": ["The k-mesh may be coarse for the vibrations. It wasn't refined further, since a small error in their forces would change the static permittivity by under 4%.", "Of the 3.05 that the ions add to the mean permittivity, 0.78 comes from the vibration at 234 cm⁻¹ (kinetic energy 52% Ga and 48% Se), 0.58 from that at 193 cm⁻¹ (53% Zn and 44% Se) and 0.36 from that at 248 cm⁻¹ (62% Ga and 38% Se). The lowest vibration that adds 0.1 or more is at 82 cm⁻¹ (59% Se, 24% Zn and 17% Ga), and adds 0.22. The polar vibrations' mean frequency, weighted by what each adds and taken over inverse squares, is 170 cm⁻¹.", "The lowest optical vibration's kinetic energy is 59% Se, 24% Zn and 17% Ga, and the highest one's 59% Ga and 40% Se."]}, "run_times": {"this_property": ["r²SCAN DFPT Γ-point phonons, permittivity and Born charges with their ground state (7 atoms, 5×5×5 k-mesh, further k-points of its own for the field's response): 41 s on 16 vCPUs (AMD EPYC)."]}}